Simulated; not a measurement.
{"formula": "TaCrSi", "space_group": "P-62m", "property": "electric field gradients and quadrupole couplings", "method": {"name": "r²SCAN", "program": "dft", "known_error": "In our tests on 74 crystals, 83 quadrupole couplings of various elements lay typically 10% from the measured ones, and within 25% four times in five, though small ones can be far off."}, "notes": ["The gradients are for atoms at rest. Vzz is the tensor's principal value of largest size. A coupling is the size of eQVzz/h, for the isotope's tabulated quadrupole moment Q (Stone, IAEA, INDC(NDS)-0833, 2021). A site's number counts its element's sites in the structure's order.", "Spin–orbit coupling is left out, which can move the gradients at and beside Ta. In our tests it moved some heavy elements' by next to nothing, and Bi's in Bi₂Se₃ by over half.", "The remaining notes are on the crystal's structure and ground state.", "r²SCAN puts the magnetic metals Cr, Fe and Co too low in energy beside many of their compounds, so one that has been made can seem unstable, most of all where that element is among its competing phases."], "caution": "Some of these results are doubtful; see the notes after them.", "values": {"sites": {"Ta": {"Vzz_1e21_V_per_m2": 14.7, "asymmetry": 0.12, "isotope": "181Ta", "quadrupole_coupling_size_MHz": 1128, "highest_NQR_line_MHz": 241}, "Cr": {"Vzz_1e21_V_per_m2": 3.11, "asymmetry": 0.54, "Vzz_axis": "along c", "isotope": "53Cr", "quadrupole_coupling_size_MHz": 11.3, "highest_NQR_line_MHz": 5.91}, "Si1": {"Vzz_1e21_V_per_m2": -0.03}, "Si2": {"Vzz_1e21_V_per_m2": 1.77, "asymmetry": 0.0}}}, "structure": {"cell": {"a": 6.607, "c": 3.27}, "sites": [["Ta", "3f", 0.4031, 0, 0], ["Cr", "3g", 0.7447, 0, 0.5], ["Si", "1a", 0, 0, 0], ["Si", "2d", "1/3", "2/3", 0.5]], "relaxed_in": "r²SCAN", "starting_structure": "a calculated one from the Open Quantum Materials Database"}, "ground_state": {"method": "r²SCAN", "program": "dft", "energy_above_hull_meV_per_atom": 11, "magnetic_order": "none"}, "notes_on_the_results": {"notes": ["By Löwdin's projections, Cr's d orbitals hold 5.38 electrons, and dxy + dx²−y² − (dxz + dyz)/2 − dz² is +0.06, with z along the axis of Vzz. These counts move charge from anions to cations, so they compare only between sites with like neighbours, and to about 0.03 electron. A positive imbalance makes Vzz more positive, but uneven p orbitals, which aren't counted, often outweigh it.", "At Ta, Si1 and Si2, a coarser mesh of k-points may change the gradient by up to a quarter, or by 0.04 × 10²¹ V/m² where it is small.", "At Si1 the asymmetry comes out as 0.00. Only Vzz is given as a value, and it shows only that the gradient is near zero, since in a metal so small a one may be mostly the k-mesh's noise.", "The remaining notes are on the crystal's structure and ground state.", "The crystal lies 11 meV per atom above another structure of this formula, one from our own calculations in space group Pnma."]}, "run_times": {"this_property": ["r²SCAN single point with electric field gradients (9 atoms, 3,675 k-points): 20 s on 16 vCPUs (AMD EPYC).", "r²SCAN single point with electric field gradients (9 atoms, 1,900 k-points): 31 s on 4 vCPUs (AMD EPYC).", "r²SCAN single point (9 atoms, 960 k-points): 29 s on 4 vCPUs (AMD EPYC).", "Together these used 9.3 vCPU-minutes."]}}